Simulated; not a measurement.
{"material": "amorphous Al₀.₉La₀.₁O₁.₅ on 4H-SiC", "family": "amorphous insulators on GaN and silicon carbide", "design": {"channel": "4H-SiC", "host": "Al", "guest": "La", "share": 0.1, "nitrogen": 0}, "what": "one periodic stack of amorphous Al₀.₉La₀.₁O₁.₅ and 4H-SiC(0001), with two interfaces", "formula": "Al40La4C120H24O78Si120", "method": "Quenched from the melt with the learned potential PET-MAD, and partly relaxed in r²SCAN with the channel's inner planes held. The barriers use this stack's line-up, HSE06 edges for the channel, and dielectric-dependent PBE0 edges for the vibrating glass. The channel is two mirrored halves, whose backs are capped with hydrogen and face each other across a gap.", "check_against_measurements": {"summary": "Barriers for holes were compared with 18 photoemission values from three groups, mostly of simple oxides on GaN. A change of insulator within one group's values was 0.63 eV off, against 1.03 eV for predicting no change, but among the metal oxides alone it was hardly better than predicting no change. Barriers for electrons failed the same check (1.6 eV off, no better than no change), and oxynitrides, the interface's own dipole and the other properties are unchecked.", "properties": {"barrier for holes": {"bar": "missed, with an error in a change of 0.63 eV, where 0.5 was allowed and predicting no change gives 1.03", "least_change_taken_as_resolved": "0.65 eV"}}, "failed": {"barrier for electrons": "an error in a change of 1.63 eV, against a bar of 0.50 and 1.60 for predicting no change"}}, "known_limit": "Against 12 measured cases on GaN and SiC, ten of this method's conduction edges were within about 0.8 eV, as often high as low. MgO's was about 3 eV too low, and that of an oxide of Al and Ti 1.5 eV too high. So a change in the barrier for electrons between insulators was no better than predicting none.", "caveats": ["By our own rule, a cell is partly crystallised if its cations' strongest Bragg peak is over half a perfect crystal's. Glassy ones have 0.15 to 0.4 of it, and some lie between.", "The hybrid's gaps of these glasses can miss those of real films by about 2 eV either way. Silica's is 9.9 eV against a measured 8.9 (Afanas'ev and Stesmans, 2000), and MgO's barriers on GaN are 2.3 eV for holes and 0.1 for electrons, against a measured 1.2 and 2.8 (Supardan and colleagues, 2019)."], "against_photoemission": "This very pair wasn't compared. In the check's Al₂O₃ on 4H-SiC, the insulator's conduction edge over the channel's valence edge is 0.82 eV below one group's measured value, and the barrier for holes is 0.71 eV above one group's measured value. This design may miss by another amount.", "quench_ps": 13.8, "partly_crystallised": false, "strongest_bragg_peak_of_the_cations": 0.201, "barriers_ev": {"electrons": 1.269, "holes": 2.656}, "r2scan_gap_at_one_k_point_ev": 2.983, "largest_force_left_ev_angstrom": 0.09, "structure_from_learned_potential": {"lattice_angstrom": [[9.228, 5.328, 0.0], [-9.228, 5.328, 0.0], [0.0, 0.0, 44.576]], "sites_fractional": [["Si", 0.0014, 0.4979, 0.6163], ["Si", 0.1669, 0.8346, 0.6141], ["Si", 0.0016, 0.0003, 0.6139], ["Si", 0.1705, 0.3322, 0.6144], ["Si", 0.3466, 0.6638, 0.6179], ["Si", 0.3322, 0.1663, 0.614], ["Si", 0.503, 0.4973, 0.6132], ["Si", 0.6754, 0.8312, 0.6156], ["Si", 0.4971, 0.9961, 0.6145], ["Si", 0.6626, 0.3239, 0.6146], ["Si", 0.8348, 0.6598, 0.6138], ["Si", 0.8277, 0.1612, 0.6167], ["C", 0.1726, 0.6657, 0.6037], ["C", 0.3331, 0.9993, 0.6005], ["C", 0.1677, 0.1653, 0.5998], ["C", 0.3371, 0.4991, 0.6003], ["C", 0.5054, 0.8326, 0.6022], ["C", 0.5007, 0.3304, 0.6002], ["C", 0.6694, 0.6635, 0.6003], ["C", 0.8349, 0.0003, 0.6011], ["C", 0.6642, 0.1613, 0.6006], ["C", 0.8327, 0.4925, 0.6013], ["C", 0.9991, 0.83, 0.6002], ["C", 0.9985, 0.3299, 0.6026], ["Si", 0.1682, 0.6662, 0.5594], ["Si", 0.3331, 0.9999, 0.5581], ["Si", 0.1668, 0.1665, 0.5579], ["Si", 0.334, 0.5004, 0.5582], ["Si", 0.5009, 0.833, 0.559], ["Si", 0.5, 0.3329, 0.5579], ["Si", 0.6671, 0.6664, 0.558], ["Si", 0.8333, 0.0004, 0.5586], ["Si", 0.6663, 0.1657, 0.5582], ["Si", 0.8331, 0.4983, 0.5584], ["Si", 0.9997, 0.8328, 0.558], ["Si", 0.9992, 0.3325, 0.5591], ["C", 0.1667, 0.5, 0.5443], ["C", 0.3333, 0.8333, 0.5443], ["C", 0.1667, 1.0, 0.5443], ["C", 0.3333, 0.3333, 0.5443], ["C", 0.5, 0.6667, 0.5443], ["C", 0.5, 0.1667, 0.5443], ["C", 0.6667, 0.5, 0.5443], ["C", 0.8333, 0.8333, 0.5443], ["C", 0.6667, 1.0, 0.5443], ["C", 0.8333, 0.3333, 0.5443], ["C", 0.0, 0.6667, 0.5443], ["C", 0.0, 0.1667, 0.5443], ["Si", 0.1667, 0.5, 0.5018], ["Si", 0.3333, 0.8333, 0.5018], ["Si", 0.1667, 1.0, 0.5018], ["Si", 0.3333, 0.3333, 0.5018], ["Si", 0.5, 0.6667, 0.5018], ["Si", 0.5, 0.1667, 0.5018], ["Si", 0.6667, 0.5, 0.5018], ["Si", 0.8333, 0.8333, 0.5018], ["Si", 0.6667, 1.0, 0.5018], ["Si", 0.8333, 0.3333, 0.5018], ["Si", 0.0, 0.6667, 0.5018], ["Si", 0.0, 0.1667, 0.5018], ["C", 0.1667, 0.6667, 0.4877], ["C", 0.3333, 0.0, 0.4877], ["C", 0.1667, 0.1667, 0.4877], ["C", 0.3333, 0.5, 0.4877], ["C", 0.5, 0.8333, 0.4877], ["C", 0.5, 0.3333, 0.4877], ["C", 0.6667, 0.6667, 0.4877], ["C", 0.8333, 0.0, 0.4877], ["C", 0.6667, 0.1667, 0.4877], ["C", 0.8333, 0.5, 0.4877], ["C", 0.0, 0.8333, 0.4877], ["C", 0.0, 0.3333, 0.4877], ["Si", 0.1667, 0.6667, 0.4453], ["Si", 0.3333, 0.0, 0.4453], ["Si", 0.1667, 0.1667, 0.4453], ["Si", 0.3333, 0.5, 0.4453], ["Si", 0.5, 0.8333, 0.4453], ["Si", 0.5, 0.3333, 0.4453], ["Si", 0.6667, 0.6667, 0.4453], ["Si", 0.8333, 0.0, 0.4453], ["Si", 0.6667, 0.1667, 0.4453], ["Si", 0.8333, 0.5, 0.4453], ["Si", 0.0, 0.8333, 0.4453], ["Si", 0.0, 0.3333, 0.4453], ["C", 1.0, 0.5, 0.4313], ["C", 0.1667, 0.8333, 0.4313], ["C", 0.0, 0.0, 0.4313], ["C", 0.1667, 0.3333, 0.4313], ["C", 0.3333, 0.6667, 0.4313], ["C", 0.3333, 0.1667, 0.4313], ["C", 0.5, 0.5, 0.4313], ["C", 0.6667, 0.8333, 0.4313], ["C", 0.5, 1.0, 0.4313], ["C", 0.6667, 0.3333, 0.4313], ["C", 0.8333, 0.6667, 0.4313], ["C", 0.8333, 0.1667, 0.4313], ["Si", 1.0, 0.5, 0.3888], ["Si", 0.1667, 0.8333, 0.3888], ["Si", 0.0, 0.0, 0.3888], ["Si", 0.1667, 0.3333, 0.3888], ["Si", 0.3333, 0.6667, 0.3888], ["Si", 0.3333, 0.1667, 0.3888], ["Si", 0.5, 0.5, 0.3888], ["Si", 0.6667, 0.8333, 0.3888], ["Si", 0.5, 1.0, 0.3888], ["Si", 0.6667, 0.3333, 0.3888], ["Si", 0.8333, 0.6667, 0.3888], ["Si", 0.8333, 0.1667, 0.3888], ["C", 0.1667, 0.6667, 0.3747], ["C", 0.3333, 0.0, 0.3747], ["C", 0.1667, 0.1667, 0.3747], ["C", 0.3333, 0.5, 0.3747], ["C", 0.5, 0.8333, 0.3747], ["C", 0.5, 0.3333, 0.3747], ["C", 0.6667, 0.6667, 0.3747], ["C", 0.8333, 0.0, 0.3747], ["C", 0.6667, 0.1667, 0.3747], ["C", 0.8333, 0.5, 0.3747], ["C", 0.0, 0.8333, 0.3747], ["C", 0.0, 0.3333, 0.3747], ["H", 0.1667, 0.6667, 0.3507], ["H", 0.3333, 0.0, 0.3507], ["H", 0.1667, 0.1667, 0.3507], ["H", 0.3333, 0.5, 0.3507], ["H", 0.5, 0.8333, 0.3507], ["H", 0.5, 0.3333, 0.3507], ["H", 0.6667, 0.6667, 0.3507], ["H", 0.8333, 0.0, 0.3507], ["H", 0.6667, 0.1667, 0.3507], ["H", 0.8333, 0.5, 0.3507], ["H", 0.0, 0.8333, 0.3507], ["H", 0.0, 0.3333, 0.3507], ["Si", 0.9996, 0.5065, 0.0003], ["Si", 0.1642, 0.8395, 0.9988], ["Si", 0.9995, 0.014, 0.9985], ["Si", 0.1715, 0.3429, 0.0009], ["Si", 0.3317, 0.672, 0.0002], ["Si", 0.3288, 0.1693, 0.9983], ["Si", 0.5003, 0.51, 0.0002], ["Si", 0.6741, 0.8484, 0.997], ["Si", 0.4992, 0.0066, 0.9988], ["Si", 0.6655, 0.3367, 0.9998], ["Si", 0.832, 0.672, 0.0008], ["Si", 0.8323, 0.1776, 0.0016], ["C", 0.1647, 0.6736, 0.0138], ["C", 0.3312, 0.0041, 0.0129], ["C", 0.1674, 0.1738, 0.0138], ["C", 0.3346, 0.5069, 0.0152], ["C", 0.502, 0.84, 0.0123], ["C", 0.4979, 0.3381, 0.0124], ["C", 0.6676, 0.6762, 0.0131], ["C", 0.835, 0.0107, 0.0142], ["C", 0.6644, 0.1716, 0.0147], ["C", 0.8322, 0.5039, 0.0143], ["C", 0.9993, 0.8428, 0.0128], ["C", 0.0027, 0.3415, 0.0137], ["Si", 0.1662, 0.6681, 0.0564], ["Si", 0.3328, 0.0004, 0.0559], ["Si", 0.1668, 0.1676, 0.0563], ["Si", 0.3337, 0.501, 0.057], ["Si", 0.5009, 0.8347, 0.0555], ["Si", 0.4993, 0.3338, 0.0559], ["Si", 0.6667, 0.6688, 0.056], ["Si", 0.8334, 0.0014, 0.0564], ["Si", 0.6659, 0.167, 0.0567], ["Si", 0.8331, 0.5004, 0.0566], ["Si", 0.0001, 0.8355, 0.0559], ["Si", 0.0006, 0.3348, 0.0567], ["C", 0.1667, 0.5, 0.0705], ["C", 0.3333, 0.8333, 0.0705], ["C", 0.1667, 1.0, 0.0705], ["C", 0.3333, 0.3333, 0.0705], ["C", 0.5, 0.6667, 0.0705], ["C", 0.5, 0.1667, 0.0705], ["C", 0.6667, 0.5, 0.0705], ["C", 0.8333, 0.8333, 0.0705], ["C", 0.6667, 1.0, 0.0705], ["C", 0.8333, 0.3333, 0.0705], ["C", 0.0, 0.6667, 0.0705], ["C", 0.0, 0.1667, 0.0705], ["Si", 0.1667, 0.5, 0.113], ["Si", 0.3333, 0.8333, 0.113], ["Si", 0.1667, 1.0, 0.113], ["Si", 0.3333, 0.3333, 0.113], ["Si", 0.5, 0.6667, 0.113], ["Si", 0.5, 0.1667, 0.113], ["Si", 0.6667, 0.5, 0.113], ["Si", 0.8333, 0.8333, 0.113], ["Si", 0.6667, 1.0, 0.113], ["Si", 0.8333, 0.3333, 0.113], ["Si", 0.0, 0.6667, 0.113], ["Si", 0.0, 0.1667, 0.113], ["C", 0.1667, 0.6667, 0.1271], ["C", 0.3333, 0.0, 0.1271], ["C", 0.1667, 0.1667, 0.1271], ["C", 0.3333, 0.5, 0.1271], ["C", 0.5, 0.8333, 0.1271], ["C", 0.5, 0.3333, 0.1271], ["C", 0.6667, 0.6667, 0.1271], ["C", 0.8333, 0.0, 0.1271], ["C", 0.6667, 0.1667, 0.1271], ["C", 0.8333, 0.5, 0.1271], ["C", 0.0, 0.8333, 0.1271], ["C", 0.0, 0.3333, 0.1271], ["Si", 0.1667, 0.6667, 0.1695], ["Si", 0.3333, 0.0, 0.1695], ["Si", 0.1667, 0.1667, 0.1695], ["Si", 0.3333, 0.5, 0.1695], ["Si", 0.5, 0.8333, 0.1695], ["Si", 0.5, 0.3333, 0.1695], ["Si", 0.6667, 0.6667, 0.1695], ["Si", 0.8333, 0.0, 0.1695], ["Si", 0.6667, 0.1667, 0.1695], ["Si", 0.8333, 0.5, 0.1695], ["Si", 0.0, 0.8333, 0.1695], ["Si", 0.0, 0.3333, 0.1695], ["C", 1.0, 0.5, 0.1835], ["C", 0.1667, 0.8333, 0.1835], ["C", 0.0, 0.0, 0.1835], ["C", 0.1667, 0.3333, 0.1835], ["C", 0.3333, 0.6667, 0.1835], ["C", 0.3333, 0.1667, 0.1835], ["C", 0.5, 0.5, 0.1835], ["C", 0.6667, 0.8333, 0.1835], ["C", 0.5, 1.0, 0.1835], ["C", 0.6667, 0.3333, 0.1835], ["C", 0.8333, 0.6667, 0.1835], ["C", 0.8333, 0.1667, 0.1835], ["Si", 1.0, 0.5, 0.2259], ["Si", 0.1667, 0.8333, 0.2259], ["Si", 0.0, 0.0, 0.2259], ["Si", 0.1667, 0.3333, 0.2259], ["Si", 0.3333, 0.6667, 0.2259], ["Si", 0.3333, 0.1667, 0.2259], ["Si", 0.5, 0.5, 0.2259], ["Si", 0.6667, 0.8333, 0.2259], ["Si", 0.5, 1.0, 0.2259], ["Si", 0.6667, 0.3333, 0.2259], ["Si", 0.8333, 0.6667, 0.2259], ["Si", 0.8333, 0.1667, 0.2259], ["C", 0.1667, 0.6667, 0.2401], ["C", 0.3333, 0.0, 0.2401], ["C", 0.1667, 0.1667, 0.2401], ["C", 0.3333, 0.5, 0.2401], ["C", 0.5, 0.8333, 0.2401], ["C", 0.5, 0.3333, 0.2401], ["C", 0.6667, 0.6667, 0.2401], ["C", 0.8333, 0.0, 0.2401], ["C", 0.6667, 0.1667, 0.2401], ["C", 0.8333, 0.5, 0.2401], ["C", 0.0, 0.8333, 0.2401], ["C", 0.0, 0.3333, 0.2401], ["H", 0.1667, 0.6667, 0.2641], ["H", 0.3333, 0.0, 0.2641], ["H", 0.1667, 0.1667, 0.2641], ["H", 0.3333, 0.5, 0.2641], ["H", 0.5, 0.8333, 0.2641], ["H", 0.5, 0.3333, 0.2641], ["H", 0.6667, 0.6667, 0.2641], ["H", 0.8333, 0.0, 0.2641], ["H", 0.6667, 0.1667, 0.2641], ["H", 0.8333, 0.5, 0.2641], ["H", 0.0, 0.8333, 0.2641], ["H", 0.0, 0.3333, 0.2641], ["Al", 0.7127, 0.069, 0.8772], ["Al", 0.9265, 0.5047, 0.8911], ["O", 0.431, 0.3628, 0.8296], ["O", 0.1015, 0.7185, 0.7559], ["Al", 0.9912, 0.6733, 0.946], ["Al", 0.4546, 0.3899, 0.738], ["O", 0.6785, 0.3501, 0.8216], ["O", 0.5806, 0.3766, 0.764], ["O", 0.2889, 0.4895, 0.8535], ["Al", 0.6663, 0.708, 0.7425], ["O", 0.6154, 0.3764, 0.8769], ["Al", 0.3435, 0.5228, 0.9446], ["O", 0.6138, 0.064, 0.7696], ["O", 0.3274, 0.3817, 0.9156], ["O", 0.5358, 0.7458, 0.8328], ["O", 0.9287, 0.3906, 0.794], ["O", 0.1875, 0.3558, 0.9633], ["O", 0.3166, 0.6503, 0.9645], ["Al", 0.8012, 0.7613, 0.6741], ["O", 0.8196, 0.3441, 0.9133], ["Al", 0.6711, 0.7534, 0.8548], ["O", 0.8021, 0.6665, 0.7527], ["O", 0.0029, 0.2131, 0.9221], ["O", 0.1637, 0.4956, 0.7489], ["O", 0.6507, 0.6916, 0.7008], ["O", 0.5376, 0.3598, 0.7061], ["O", 0.1088, 0.1632, 0.8501], ["O", 0.1504, 0.147, 0.6992], ["O", 0.3287, 0.9785, 0.759], ["Al", 0.391, 0.5171, 0.8868], ["O", 0.0079, 0.0036, 0.6501], ["O", 0.8414, 0.6509, 0.6509], ["O", 0.9954, 0.5095, 0.6537], ["O", 0.3339, 0.0931, 0.8623], ["O", 0.1799, 0.0721, 0.9118], ["Al", 0.9795, 0.786, 0.7641], ["O", 0.666, 0.3271, 0.9631], ["O", 0.5468, 0.0551, 0.8655], ["O", 0.4946, 0.1687, 0.9184], ["O", 0.9317, 0.5353, 0.8517], ["Al", 0.2621, 0.7052, 0.9016], ["O", 0.7246, 0.8923, 0.7492], ["La", 0.7856, 0.4156, 0.7486], ["Al", 0.8482, 0.3657, 0.8292], ["O", 0.9181, 0.1901, 0.7561], ["O", 0.0299, 0.7683, 0.8026], ["Al", 0.6173, 0.4572, 0.8419], ["O", 0.3773, 0.6387, 0.9112], ["O", 0.7092, 0.8831, 0.9613], ["La", 0.9164, 0.064, 0.7153], ["O", 0.9033, 0.6326, 0.9111], ["Al", 0.6462, 0.1412, 0.6759], ["Al", 0.7648, 0.038, 0.7751], ["Al", 0.3514, 0.6635, 0.8343], ["O", 0.4864, 1.0, 0.652], ["O", 0.848, 0.2179, 0.8522], ["Al", 0.3421, 0.6076, 0.7648], ["O", 0.2744, 0.0054, 0.7], ["O", 0.5138, 0.4888, 0.651], ["O", 0.2174, 0.7346, 0.6928], ["O", 0.3268, 0.929, 0.8177], ["Al", 0.4749, 0.9537, 0.7441], ["O", 0.4946, 0.5213, 0.9632], ["O", 0.3725, 0.7586, 0.7421], ["Al", 0.035, 0.6914, 0.6778], ["O", 0.7971, 0.1541, 0.6532], ["O", 0.7081, 0.0613, 0.9165], ["Al", 0.1422, 0.0052, 0.6749], ["La", 0.4475, 0.1814, 0.7957], ["O", 0.8369, 0.661, 0.9642], ["O", 0.0496, 0.9583, 0.7485], ["O", 0.58, 0.6057, 0.8815], ["O", 0.6322, 0.2945, 0.6519], ["O", 0.2906, 0.7417, 0.8618], ["Al", 0.9341, 0.3904, 0.6867], ["Al", 0.2518, 0.3345, 0.8313], ["O", 0.287, 0.6707, 0.7979], ["Al", 0.2316, 0.0549, 0.7362], ["Al", 0.5061, 0.1901, 0.8798], ["Al", 0.917, 0.0951, 0.841], ["O", 0.3009, 0.1514, 0.9614], ["O", 0.0003, 0.0483, 0.9618], ["Al", 0.4958, 0.3257, 0.6692], ["O", 0.2901, 0.8809, 0.9071], ["O", 0.1887, 0.3411, 0.6497], ["Al", 0.3553, 0.9122, 0.6834], ["O", 0.1504, 0.8311, 0.9609], ["O", 0.4856, 0.5716, 0.7548], ["Al", 0.2182, 0.8035, 0.7897], ["O", 0.0333, 0.3136, 0.6987], ["O", 0.5006, 0.0268, 0.9624], ["O", 0.9754, 0.5511, 0.7082], ["O", 0.3869, 0.6633, 0.6535], ["Al", 0.35, 0.93, 0.857], ["O", 0.1839, 0.3538, 0.7979], ["O", 0.7635, 0.2709, 0.7021], ["Al", 0.0509, 0.3499, 0.7751], ["Al", 0.1937, 0.3249, 0.6879], ["Al", 0.9473, 0.715, 0.8385], ["Al", 0.8408, 0.0512, 0.9424], ["Al", 0.4799, 0.6023, 0.6779], ["O", 0.781, 0.9488, 0.8656], ["Al", 0.151, 0.0411, 0.8725], ["O", 0.7545, 0.6534, 0.8381], ["O", 0.6985, 0.8179, 0.6516], ["O", 0.3348, 0.1751, 0.6514], ["Al", 0.6461, 0.1703, 0.9395], ["La", 0.644, 0.4857, 0.9257], ["O", 0.0412, 0.8649, 0.861], ["Al", 0.1645, 0.2025, 0.9359], ["O", 0.8288, 0.1947, 0.9639], ["O", 0.1641, 0.8517, 0.6512], ["O", 0.3585, 0.4615, 0.702], ["O", 0.9956, 0.5093, 0.9623], ["Al", 0.9769, 0.364, 0.9335], ["O", 0.8481, 0.029, 0.8069], ["O", 0.976, 0.8259, 0.6914], ["O", 0.0922, 0.535, 0.9079], ["Al", 0.1668, 0.6473, 0.7284], ["O", 0.5231, 0.0009, 0.7051], ["O", 0.3129, 0.2268, 0.7523], ["Al", 0.3091, 0.0234, 0.9324]]}, "structure_after_r2scan": {"lattice_angstrom": [[9.228, 5.328, 0.0], [-9.228, 5.328, 0.0], [0.0, 0.0, 44.576]], "sites_fractional": [["Si", 0.9987, 0.4971, 0.6162], ["Si", 0.1665, 0.8325, 0.615], ["Si", 0.0038, 0.9994, 0.6155], ["Si", 0.1676, 0.3311, 0.6147], ["Si", 0.3444, 0.6664, 0.6172], ["Si", 0.3329, 0.1667, 0.613], ["Si", 0.4992, 0.4979, 0.6135], ["Si", 0.6759, 0.8311, 0.6165], ["Si", 0.4973, 0.9973, 0.6144], ["Si", 0.6627, 0.3275, 0.6146], ["Si", 0.8308, 0.6571, 0.6133], ["Si", 0.8273, 0.164, 0.6167], ["C", 0.1707, 0.6651, 0.6034], ["C", 0.3321, 0.9983, 0.6005], ["C", 0.167, 0.165, 0.5999], ["C", 0.334, 0.4991, 0.6005], ["C", 0.5062, 0.8343, 0.6021], ["C", 0.4998, 0.3324, 0.6], ["C", 0.6664, 0.6633, 0.6003], ["C", 0.8363, 0.0013, 0.6024], ["C", 0.6635, 0.1628, 0.6007], ["C", 0.8324, 0.4928, 0.6003], ["C", 0.9985, 0.8291, 0.6009], ["C", 0.9975, 0.3301, 0.6024], ["Si", 0.1676, 0.6661, 0.5594], ["Si", 0.3328, 0.9995, 0.5581], ["Si", 0.1664, 0.1663, 0.5581], ["Si", 0.3335, 0.5003, 0.5584], ["Si", 0.5016, 0.8335, 0.559], ["Si", 0.4999, 0.3334, 0.5578], ["Si", 0.6663, 0.6663, 0.5582], ["Si", 0.8338, 0.0006, 0.5592], ["Si", 0.6663, 0.1659, 0.5584], ["Si", 0.833, 0.4981, 0.5582], ["Si", 0.9998, 0.8327, 0.5585], ["Si", 0.9989, 0.3325, 0.5591], ["C", 0.1667, 0.5, 0.5443], ["C", 0.3333, 0.8333, 0.5443], ["C", 0.1667, 1.0, 0.5443], ["C", 0.3333, 0.3333, 0.5443], ["C", 0.5, 0.6667, 0.5443], ["C", 0.5, 0.1667, 0.5443], ["C", 0.6667, 0.5, 0.5443], ["C", 0.8333, 0.8333, 0.5443], ["C", 0.6667, 1.0, 0.5443], ["C", 0.8333, 0.3333, 0.5443], ["C", 0.0, 0.6667, 0.5443], ["C", 0.0, 0.1667, 0.5443], ["Si", 0.1667, 0.5, 0.5018], ["Si", 0.3333, 0.8333, 0.5018], ["Si", 0.1667, 1.0, 0.5018], ["Si", 0.3333, 0.3333, 0.5018], ["Si", 0.5, 0.6667, 0.5018], ["Si", 0.5, 0.1667, 0.5018], ["Si", 0.6667, 0.5, 0.5018], ["Si", 0.8333, 0.8333, 0.5018], ["Si", 0.6667, 1.0, 0.5018], ["Si", 0.8333, 0.3333, 0.5018], ["Si", 0.0, 0.6667, 0.5018], ["Si", 0.0, 0.1667, 0.5018], ["C", 0.1667, 0.6667, 0.4877], ["C", 0.3333, 0.0, 0.4877], ["C", 0.1667, 0.1667, 0.4877], ["C", 0.3333, 0.5, 0.4877], ["C", 0.5, 0.8333, 0.4877], ["C", 0.5, 0.3333, 0.4877], ["C", 0.6667, 0.6667, 0.4877], ["C", 0.8333, 0.0, 0.4877], ["C", 0.6667, 0.1667, 0.4877], ["C", 0.8333, 0.5, 0.4877], ["C", 0.0, 0.8333, 0.4877], ["C", 0.0, 0.3333, 0.4877], ["Si", 0.1667, 0.6667, 0.4453], ["Si", 0.3333, 0.0, 0.4453], ["Si", 0.1667, 0.1667, 0.4453], ["Si", 0.3333, 0.5, 0.4453], ["Si", 0.5, 0.8333, 0.4453], ["Si", 0.5, 0.3333, 0.4453], ["Si", 0.6667, 0.6667, 0.4453], ["Si", 0.8333, 0.0, 0.4453], ["Si", 0.6667, 0.1667, 0.4453], ["Si", 0.8333, 0.5, 0.4453], ["Si", 0.0, 0.8333, 0.4453], ["Si", 0.0, 0.3333, 0.4453], ["C", 1.0, 0.5, 0.4313], ["C", 0.1667, 0.8333, 0.4313], ["C", 0.0, 0.0, 0.4313], ["C", 0.1667, 0.3333, 0.4313], ["C", 0.3333, 0.6667, 0.4313], ["C", 0.3333, 0.1667, 0.4313], ["C", 0.5, 0.5, 0.4313], ["C", 0.6667, 0.8333, 0.4313], ["C", 0.5, 1.0, 0.4313], ["C", 0.6667, 0.3333, 0.4313], ["C", 0.8333, 0.6667, 0.4313], ["C", 0.8333, 0.1667, 0.4313], ["Si", 1.0, 0.5, 0.3888], ["Si", 0.1667, 0.8333, 0.3888], ["Si", 0.0, 0.0, 0.3888], ["Si", 0.1667, 0.3333, 0.3888], ["Si", 0.3333, 0.6667, 0.3888], ["Si", 0.3333, 0.1667, 0.3888], ["Si", 0.5, 0.5, 0.3888], ["Si", 0.6667, 0.8333, 0.3888], ["Si", 0.5, 1.0, 0.3888], ["Si", 0.6667, 0.3333, 0.3888], ["Si", 0.8333, 0.6667, 0.3888], ["Si", 0.8333, 0.1667, 0.3888], ["C", 0.1667, 0.6667, 0.3747], ["C", 0.3333, 0.0, 0.3747], ["C", 0.1667, 0.1667, 0.3747], ["C", 0.3333, 0.5, 0.3747], ["C", 0.5, 0.8333, 0.3747], ["C", 0.5, 0.3333, 0.3747], ["C", 0.6667, 0.6667, 0.3747], ["C", 0.8333, 0.0, 0.3747], ["C", 0.6667, 0.1667, 0.3747], ["C", 0.8333, 0.5, 0.3747], ["C", 0.0, 0.8333, 0.3747], ["C", 0.0, 0.3333, 0.3747], ["H", 0.1667, 0.6667, 0.3507], ["H", 0.3333, 0.0, 0.3507], ["H", 0.1667, 0.1667, 0.3507], ["H", 0.3333, 0.5, 0.3507], ["H", 0.5, 0.8333, 0.3507], ["H", 0.5, 0.3333, 0.3507], ["H", 0.6667, 0.6667, 0.3507], ["H", 0.8333, 0.0, 0.3507], ["H", 0.6667, 0.1667, 0.3507], ["H", 0.8333, 0.5, 0.3507], ["H", 0.0, 0.8333, 0.3507], ["H", 0.0, 0.3333, 0.3507], ["Si", 0.9987, 0.501, 0.0005], ["Si", 0.164, 0.8343, 0.9989], ["Si", 0.9989, 0.0073, 0.999], ["Si", 0.1699, 0.3371, 0.001], ["Si", 0.3316, 0.6662, 0.9999], ["Si", 0.3276, 0.1634, 0.9982], ["Si", 0.5001, 0.5041, 0.0002], ["Si", 0.6731, 0.8423, 0.9976], ["Si", 0.4989, 0.0008, 0.9991], ["Si", 0.6643, 0.3305, 0.9997], ["Si", 0.8312, 0.6665, 0.0005], ["Si", 0.8319, 0.1717, 0.0018], ["C", 0.1648, 0.6689, 0.0136], ["C", 0.3309, 0.9995, 0.013], ["C", 0.1668, 0.169, 0.0139], ["C", 0.334, 0.5018, 0.0151], ["C", 0.5009, 0.8346, 0.0126], ["C", 0.4972, 0.333, 0.0124], ["C", 0.6672, 0.671, 0.0132], ["C", 0.8347, 0.0059, 0.0145], ["C", 0.6644, 0.1666, 0.0148], ["C", 0.8312, 0.4989, 0.0142], ["C", 0.9988, 0.8374, 0.0128], ["C", 0.0017, 0.3366, 0.0139], ["Si", 0.1663, 0.6674, 0.0562], ["Si", 0.3326, 0.9996, 0.0559], ["Si", 0.1668, 0.1669, 0.0563], ["Si", 0.3337, 0.5002, 0.0568], ["Si", 0.5006, 0.8335, 0.0556], ["Si", 0.499, 0.3328, 0.0557], ["Si", 0.6666, 0.6678, 0.056], ["Si", 0.8334, 0.0007, 0.0565], ["Si", 0.6659, 0.1662, 0.0567], ["Si", 0.8327, 0.4994, 0.0565], ["Si", 0.9999, 0.8344, 0.0559], ["Si", 0.0005, 0.334, 0.0567], ["C", 0.1667, 0.5, 0.0705], ["C", 0.3333, 0.8333, 0.0705], ["C", 0.1667, 1.0, 0.0705], ["C", 0.3333, 0.3333, 0.0705], ["C", 0.5, 0.6667, 0.0705], ["C", 0.5, 0.1667, 0.0705], ["C", 0.6667, 0.5, 0.0705], ["C", 0.8333, 0.8333, 0.0705], ["C", 0.6667, 1.0, 0.0705], ["C", 0.8333, 0.3333, 0.0705], ["C", 0.0, 0.6667, 0.0705], ["C", 0.0, 0.1667, 0.0705], ["Si", 0.1667, 0.5, 0.113], ["Si", 0.3333, 0.8333, 0.113], ["Si", 0.1667, 1.0, 0.113], ["Si", 0.3333, 0.3333, 0.113], ["Si", 0.5, 0.6667, 0.113], ["Si", 0.5, 0.1667, 0.113], ["Si", 0.6667, 0.5, 0.113], ["Si", 0.8333, 0.8333, 0.113], ["Si", 0.6667, 1.0, 0.113], ["Si", 0.8333, 0.3333, 0.113], ["Si", 0.0, 0.6667, 0.113], ["Si", 0.0, 0.1667, 0.113], ["C", 0.1667, 0.6667, 0.1271], ["C", 0.3333, 0.0, 0.1271], ["C", 0.1667, 0.1667, 0.1271], ["C", 0.3333, 0.5, 0.1271], ["C", 0.5, 0.8333, 0.1271], ["C", 0.5, 0.3333, 0.1271], ["C", 0.6667, 0.6667, 0.1271], ["C", 0.8333, 0.0, 0.1271], ["C", 0.6667, 0.1667, 0.1271], ["C", 0.8333, 0.5, 0.1271], ["C", 0.0, 0.8333, 0.1271], ["C", 0.0, 0.3333, 0.1271], ["Si", 0.1667, 0.6667, 0.1695], ["Si", 0.3333, 0.0, 0.1695], ["Si", 0.1667, 0.1667, 0.1695], ["Si", 0.3333, 0.5, 0.1695], ["Si", 0.5, 0.8333, 0.1695], ["Si", 0.5, 0.3333, 0.1695], ["Si", 0.6667, 0.6667, 0.1695], ["Si", 0.8333, 0.0, 0.1695], ["Si", 0.6667, 0.1667, 0.1695], ["Si", 0.8333, 0.5, 0.1695], ["Si", 0.0, 0.8333, 0.1695], ["Si", 0.0, 0.3333, 0.1695], ["C", 1.0, 0.5, 0.1835], ["C", 0.1667, 0.8333, 0.1835], ["C", 0.0, 0.0, 0.1835], ["C", 0.1667, 0.3333, 0.1835], ["C", 0.3333, 0.6667, 0.1835], ["C", 0.3333, 0.1667, 0.1835], ["C", 0.5, 0.5, 0.1835], ["C", 0.6667, 0.8333, 0.1835], ["C", 0.5, 1.0, 0.1835], ["C", 0.6667, 0.3333, 0.1835], ["C", 0.8333, 0.6667, 0.1835], ["C", 0.8333, 0.1667, 0.1835], ["Si", 1.0, 0.5, 0.2259], ["Si", 0.1667, 0.8333, 0.2259], ["Si", 0.0, 0.0, 0.2259], ["Si", 0.1667, 0.3333, 0.2259], ["Si", 0.3333, 0.6667, 0.2259], ["Si", 0.3333, 0.1667, 0.2259], ["Si", 0.5, 0.5, 0.2259], ["Si", 0.6667, 0.8333, 0.2259], ["Si", 0.5, 1.0, 0.2259], ["Si", 0.6667, 0.3333, 0.2259], ["Si", 0.8333, 0.6667, 0.2259], ["Si", 0.8333, 0.1667, 0.2259], ["C", 0.1667, 0.6667, 0.2401], ["C", 0.3333, 0.0, 0.2401], ["C", 0.1667, 0.1667, 0.2401], ["C", 0.3333, 0.5, 0.2401], ["C", 0.5, 0.8333, 0.2401], ["C", 0.5, 0.3333, 0.2401], ["C", 0.6667, 0.6667, 0.2401], ["C", 0.8333, 0.0, 0.2401], ["C", 0.6667, 0.1667, 0.2401], ["C", 0.8333, 0.5, 0.2401], ["C", 0.0, 0.8333, 0.2401], ["C", 0.0, 0.3333, 0.2401], ["H", 0.1667, 0.6667, 0.2641], ["H", 0.3333, 0.0, 0.2641], ["H", 0.1667, 0.1667, 0.2641], ["H", 0.3333, 0.5, 0.2641], ["H", 0.5, 0.8333, 0.2641], ["H", 0.5, 0.3333, 0.2641], ["H", 0.6667, 0.6667, 0.2641], ["H", 0.8333, 0.0, 0.2641], ["H", 0.6667, 0.1667, 0.2641], ["H", 0.8333, 0.5, 0.2641], ["H", 0.0, 0.8333, 0.2641], ["H", 0.0, 0.3333, 0.2641], ["Al", 0.7067, 0.0379, 0.8777], ["Al", 0.9228, 0.4829, 0.8921], ["O", 0.4327, 0.3262, 0.8276], ["O", 0.091, 0.6714, 0.7559], ["Al", 0.9897, 0.6625, 0.946], ["Al", 0.46, 0.3459, 0.7437], ["O", 0.6818, 0.3148, 0.8222], ["O", 0.594, 0.3278, 0.763], ["O", 0.2911, 0.457, 0.8532], ["Al", 0.6555, 0.6676, 0.7418], ["O", 0.6077, 0.3494, 0.8765], ["Al", 0.3405, 0.5076, 0.9451], ["O", 0.6041, 0.014, 0.7702], ["O", 0.3241, 0.3598, 0.9167], ["O", 0.5328, 0.7156, 0.8337], ["O", 0.9328, 0.3519, 0.7966], ["O", 0.1819, 0.3459, 0.9633], ["O", 0.3176, 0.6407, 0.9644], ["Al", 0.7788, 0.7302, 0.6746], ["O", 0.8146, 0.3252, 0.9147], ["Al", 0.6676, 0.7225, 0.8556], ["O", 0.7939, 0.6291, 0.7526], ["O", 0.0009, 0.196, 0.9222], ["O", 0.1474, 0.4514, 0.7499], ["O", 0.629, 0.6674, 0.7007], ["O", 0.4967, 0.3494, 0.7058], ["O", 0.1072, 0.1346, 0.8495], ["O", 0.1651, 0.1554, 0.6999], ["O", 0.3229, 0.9267, 0.7592], ["Al", 0.3873, 0.4917, 0.8874], ["O", 0.0247, 0.0023, 0.6517], ["O", 0.8204, 0.6318, 0.6494], ["O", 0.9859, 0.4987, 0.6535], ["O", 0.3284, 0.0619, 0.8622], ["O", 0.1753, 0.0501, 0.9117], ["Al", 0.9736, 0.7465, 0.7634], ["O", 0.6616, 0.3146, 0.9631], ["O", 0.5415, 0.0259, 0.8656], ["O", 0.4885, 0.1456, 0.9183], ["O", 0.928, 0.5058, 0.8526], ["Al", 0.2568, 0.6803, 0.902], ["O", 0.721, 0.8523, 0.7498], ["La", 0.8124, 0.3925, 0.7507], ["Al", 0.8506, 0.3335, 0.831], ["O", 0.9131, 0.1498, 0.7572], ["O", 0.0218, 0.7295, 0.8023], ["Al", 0.6165, 0.4215, 0.8402], ["O", 0.3715, 0.6143, 0.9112], ["O", 0.7086, 0.8751, 0.9622], ["La", 0.9281, 0.0254, 0.7163], ["O", 0.9023, 0.6144, 0.9111], ["Al", 0.6346, 0.1107, 0.6783], ["Al", 0.76, 0.9961, 0.7756], ["Al", 0.3485, 0.6325, 0.8345], ["O", 0.4855, 0.9991, 0.6522], ["O", 0.845, 0.1848, 0.8534], ["Al", 0.3279, 0.5544, 0.7656], ["O", 0.2783, 0.9965, 0.7001], ["O", 0.4989, 0.4875, 0.6515], ["O", 0.206, 0.7193, 0.6954], ["O", 0.3169, 0.8886, 0.8182], ["Al", 0.4692, 0.9028, 0.7438], ["O", 0.4939, 0.5104, 0.9632], ["O", 0.3664, 0.7096, 0.7426], ["Al", 0.0245, 0.6712, 0.6811], ["O", 0.7974, 0.1669, 0.6536], ["O", 0.7054, 0.0437, 0.9169], ["Al", 0.1819, 0.0397, 0.673], ["La", 0.4593, 0.1321, 0.7965], ["O", 0.8373, 0.6538, 0.9639], ["O", 0.0534, 0.9224, 0.7487], ["O", 0.5778, 0.586, 0.8841], ["O", 0.6342, 0.3072, 0.6513], ["O", 0.287, 0.71, 0.8623], ["Al", 0.9072, 0.3534, 0.6835], ["Al", 0.2565, 0.3032, 0.8304], ["O", 0.2806, 0.632, 0.7982], ["Al", 0.2374, 0.0137, 0.7386], ["Al", 0.5006, 0.1624, 0.8796], ["Al", 0.913, 0.0615, 0.842], ["O", 0.2971, 0.1394, 0.9613], ["O", 0.9996, 0.0367, 0.9622], ["Al", 0.4974, 0.3302, 0.6686], ["O", 0.2837, 0.8565, 0.9068], ["O", 0.1779, 0.332, 0.6501], ["Al", 0.3421, 0.8877, 0.6817], ["O", 0.1506, 0.8241, 0.9607], ["O", 0.4783, 0.5231, 0.7562], ["Al", 0.2111, 0.761, 0.7895], ["O", 0.9998, 0.2718, 0.6981], ["O", 0.5011, 0.0161, 0.9629], ["O", 0.9707, 0.5152, 0.7078], ["O", 0.3851, 0.6769, 0.653], ["Al", 0.3428, 0.8975, 0.8577], ["O", 0.1967, 0.3301, 0.7963], ["O", 0.7376, 0.2518, 0.7028], ["Al", 0.0473, 0.3075, 0.7763], ["Al", 0.1757, 0.3217, 0.6887], ["Al", 0.942, 0.6842, 0.8385], ["Al", 0.8405, 0.0384, 0.9427], ["Al", 0.4567, 0.5976, 0.6786], ["O", 0.7766, 0.918, 0.8669], ["Al", 0.1469, 0.0123, 0.8724], ["O", 0.7479, 0.6189, 0.8387], ["O", 0.7041, 0.82, 0.6526], ["O", 0.3381, 0.1746, 0.6508], ["Al", 0.6452, 0.1571, 0.9393], ["La", 0.6411, 0.4686, 0.9252], ["O", 0.0359, 0.8362, 0.8606], ["Al", 0.1637, 0.1855, 0.9358], ["O", 0.8307, 0.1859, 0.964], ["O", 0.1739, 0.8478, 0.6525], ["O", 0.313, 0.4865, 0.701], ["O", 0.9945, 0.501, 0.9626], ["Al", 0.9748, 0.346, 0.9348], ["O", 0.8451, 0.9941, 0.8079], ["O", 0.9441, 0.7815, 0.6938], ["O", 0.0877, 0.5112, 0.9086], ["Al", 0.1657, 0.6058, 0.7275], ["O", 0.5112, 0.9598, 0.7048], ["O", 0.3199, 0.1802, 0.757], ["Al", 0.3035, 0.0019, 0.9326]]}, "definitions": "The barrier for holes is the channel's valence edge less the insulator's, and that for electrons is the insulator's conduction edge less the channel's. By our own rule, the glass's valence edge passes over one filled level for every 20 anions, which in oxides usually puts it 0.2 to 0.7 eV under the highest, and with nitrogen can put it further. Its conduction edge passes over up to as many empty levels that are spread over fewer than ten atoms.", "run_times": ["r²SCAN and HSE06 on the channel's crystal (8 atoms): 8 s on 16 vCPUs (Intel Xeon).", "melt, quench and vibrations of the glass with PET-MAD, 6 runs (120 atoms): 2,777 to 2,895 s each on 4 vCPUs (AMD EPYC).", "r²SCAN relaxation of the glass in the DFT code, 6 runs (120 atoms): 106 to 367 s each on 16 vCPUs (AMD EPYC, Intel Xeon).", "levels of the glass in the DFT code, once with HSE06 and twice with dielectric-dependent PBE0, 6 runs (120 atoms): 172 to 497 s each on 16 vCPUs (AMD EPYC, Intel Xeon).", "melt and quench of the insulator on the channel with PET-MAD, 10 runs (290 atoms): 788 to 1,749 s each on 16 vCPUs (AMD EPYC, Intel Xeon).", "r²SCAN relaxation of the stack in the DFT code, 10 runs (386 atoms): 160 to 285 s each on 16 vCPUs (AMD EPYC, Intel Xeon)."]}